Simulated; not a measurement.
{"kind": "the pinning of a ferroelectric domain wall by a point defect", "material": "Hf₀.₅Zr₀.₅O₂ (ordered, in planes that alternate along c)", "phase": "the polar orthorhombic phase (Pca2₁), with its long axis a, its polar and spacer layers of oxygen stacked along b, and its polar axis c. Its non-polar parent is taken as the cubic fluorite", "condition": "on its own relaxed lattice", "wall": "180° wall on (010), with the tetragonal pattern kept and the polar layers in register", "domains": "B is A under the operation (−a,b,−c) about a cation's site of the cubic fluorite. The tetragonal pattern is the oxygen columns' alternating shift along a.", "route": "As the wall moves, each oxygen stays within its own tetrahedron of cations.", "defect": "N in place of O, with a charge of −1", "site": "at (0.25, 0.25, 0.25) of the non-polar parent's cell. The oxygen's site has 4 cation neighbours in A and 4 in B", "method": "Plane-wave PAW DFT at 0 K, with no applied field and no zero-point energy, in our DFT code, whose builds are named with the runs below. The main method is r²SCAN+rVV10, on whose forces the structures were relaxed. The periodic cell has 216 sites and two walls, and is 45 Å long. Its vectors are held at the clean cell's, midway through a step. The defect repeats every 7.3 Å along the wall, one to 53 Å², and every energy is for that area. A uniform background balances its charge, with no correction. Its images make a charged sheet, whose field can attract a wall that is more polarisable than a domain. One wall was put at 4 places, 5.0 Å apart. At each, the defect began on its own site, wherever the switching had carried that, and its diffusion wasn't searched. Deep in a domain the defect lies 15.1 Å or more from either wall. Each time DFT relaxed it, the learned potential PET-MAD then relaxed 11 shaken copies, and DFT tried the lowest other forms that it found, and those from the wall's other places, if any. PET-MAD also relaxed up to 10 starts each time with one nearby oxygen moved by about 1 Å. DFT tried up to three low forms from those, and any like forms from the other places, short of a hop, which lowered none of the structures. A wall's stated distance leaves out any slide or lean of under a fifth of a step. At its lowest place, the host's moves and any empty site count from a clean cell whose wall lies only about there, which can shift them by 0.1 Å or more. A climbing elastic band joins each place to the next. It began on the clean wall's path, and on another too where PET-MAD found a lower one from other orders of the moving rows. The values in r²SCAN, PBEsol, LDA and HSE06 are single points on the main method's structures, stretched to each one's own lattice, which tend to agree better than separate relaxations would. At this wall the LDA can favour the form halfway through a step, where it usually has no point. So its barriers, which count from a band's ends, can lie far under its highest climbs, as they did by 21 to 69% in three alloys that are rich in Zr. Our DFT code's energies are on a shifted 2×2×1 k-mesh, at a cutoff of 540 eV (510 in HSE06). Its search for lower electronic states was on for each of those points, which were closed shells, without spin.", "numerical_checks": "For 55 cases in AlN, GaN and ZnO, a cell of 1.5 or 2 times the area, with longer columns, changed 54 bindings by 0.012 eV on average (7% of their mean size, and 0.15 eV at most, though some under 0.04 eV rose by half or more), and one by 0.22 eV, or 46% (GaN's N vacancy with a charge of +3, which took another form in the wider cell). But the barrier through the defect, less the clean wall's, fell in 46 of the 47 that have one, on average by about 100% of its mean size, and in nine enough to change its sign. For three defects in PbTiO₃, at 2.25 times the area, those two changes were 27% and 87%. For six at HfO₂'s Pbca wall, at twice the area, they were 7% and 104%, and for a charged vacancy the second changed sign. At another of HfO₂'s (010) walls three bindings fell by 8 to 38%, most for a charged vacancy that had held the wall partway through a step. So barriers, and such bindings, hold only for the cell that is named. Other walls of fluorites, and the niobates, hadn't been compared so. In 16 cases VASP's bindings on the same structures differed by 4% on average. Three times as many shaken copies changed none of 15 defects in AlN, HfO₂ and PbTiO₃ by over 1 meV, but shakes can miss a lower form altogether. Only fluorites can have had such starts, and the method says if they did. ", "series": ["The 180° wall on (010), with the tetragonal pattern kept and the polar layers in register, moving so that each oxygen stays within its own tetrahedron of cations, in Hf₀.₅Zr₀.₅O₂ (ordered, in planes that alternate along c), on its own relaxed lattice, with a defect at (0.25, 0.25, 0.25) of the non-polar parent's cell, in a supercell of 216 sites, changing the defect", "The 180° wall on (010), with the tetragonal pattern kept and the polar layers in register, moving so that each oxygen stays within its own tetrahedron of cations, in Hf₀.₅Zr₀.₅O₂ (ordered, in planes that alternate along c), with N in place of O, with a charge of −1, at (0.25, 0.25, 0.25) of the non-polar parent's cell, changing the biaxial strain", "The 180° wall on (010), with the tetragonal pattern kept and the polar layers in register, moving so that each oxygen stays within its own tetrahedron of cations, with N in place of O, with a charge of −1, at (0.25, 0.25, 0.25) of the non-polar parent's cell, in a supercell of 216 sites, changing the crystal"], "lab_check": "No measured wall energy, barrier or binding energy was found for HfO₂ or ZrO₂, so these values are unchecked. Of the first twelve 180° walls calculated in Hf₀.₅Zr₀.₅O₂, the main method's lowest is the one that is locally Pbca, which is the one that has been imaged (PMC8814215). That is a weak test, since earlier calculations agree. A preprint's line scans find more La at two of HfO₂'s walls than in the domains (arXiv:2603.15041), and our mark, set beforehand, was that La paired with a vacancy binds by over 0.05 eV at more than half of the walls. It does so at four of the six that were calculated, one of them by only 0.07 eV, and the other two give no binding, since the vacancy hops. That too is weak, as it tests only a sign, and our rule for telling a hop was settled after those runs.", "frame": "The wall lies in the xy plane, with the domain A above it and B below, and a step moves it upwards, so that B grows. From the non-polar parent, A's cations are shifted against its anions towards +x, and B's towards −x, and at a 90° wall both towards +z as well. A row is a line of atoms along x.", "meanings": "The binding energy is how far the lowest of the wall's places lies below the defect deep in the domain that it prefers. It's about zero or negative for a defect that repels the wall. It's counted from the named site, and another may be far lower even in a domain. The highest climb is the largest rise from any place to a later one as the wall passes, where steps beyond those calculated are taken to have the clean barrier.", "binding_energy_eV": {"r²SCAN+rVV10": 0.004, "r²SCAN": 0.004, "PBEsol": 0.005, "LDA": 0.006, "HSE06": 0.004}, "energy_deep_in_B_less_that_deep_in_A_eV": {"r²SCAN+rVV10": -0.004, "r²SCAN": -0.005, "PBEsol": -0.009, "LDA": -0.006, "HSE06": -0.009}, "clean_wall's_barrier_eV": {"r²SCAN+rVV10": 0.141, "r²SCAN": 0.158, "PBEsol": 0.127, "LDA": 0.08, "HSE06": 0.145}, "barrier_of_the_step_through_the_defect_upwards_and_downwards_eV": {"r²SCAN+rVV10": [0.119, 0.326], "r²SCAN": [0.117, 0.33], "PBEsol": [0.102, 0.322], "LDA": [0.08, 0.3], "HSE06": [0.102, 0.333]}, "highest_climb_to_pass_the_defect_upwards_and_downwards_eV": {"r²SCAN+rVV10": [0.351, 0.359], "r²SCAN": [0.358, 0.367], "PBEsol": [0.347, 0.361], "LDA": [0.319, 0.33], "HSE06": [0.36, 0.374]}, "agreement": "Every method puts the defect's binding energy to the wall within 0.02 of zero. The methods agree on the sign of the barrier of the step through the defect, as the mean of its two directions, less the clean wall's, and span 41% of the largest value. The methods agree on the sign of the highest climb to pass the defect, in the harder direction, less the clean wall's barrier, and span 16% of the largest value.", "as_the_wall_passes": {"states": ["defect deep in A", "wall 5.1 Å below the defect", "top of band 1", "wall 0.0 Å below the defect", "top of band 2", "wall 5.0 Å above the defect", "top of band 3", "wall 10.0 Å above the defect", "defect deep in B"], "energies_eV": {"r²SCAN+rVV10": [0.0, 0.012, 0.351, 0.215, 0.334, 0.008, 0.185, -0.008, -0.004], "r²SCAN": [0.0, 0.016, 0.358, 0.223, 0.34, 0.01, 0.193, -0.01, -0.005], "PBEsol": [0.0, 0.011, 0.347, 0.222, 0.324, 0.002, 0.171, -0.014, -0.009], "LDA": [0.0, -0.001, 0.318, 0.217, 0.297, -0.003, 0.139, -0.012, -0.006], "HSE06": [0.0, 0.017, 0.36, 0.237, 0.338, 0.006, 0.181, -0.014, -0.009]}}, "in_r²SCAN+rVV10": {"clean_wall_energy_mJ_per_m2": 368, "single_domain": {"lattice_Å": {"a": 5.251, "b": 5.039, "c": 5.063}, "change_of_polarisation_as_the_wall_passes_by_Berry_phases_µC_per_cm2": 107.8}, "deep_in_A": {"N in place of O": {"distances_to_the_nearest_counter_ions_Å": [2.08, 2.1, 2.16, 2.17], "Bader_charge": -1.7}, "furthest_move_of_a_host_atom": "O, by 0.09 Å"}, "deep_in_B": {"N in place of O": {"distances_to_the_nearest_counter_ions_Å": [2.09, 2.11, 2.16, 2.16], "Bader_charge": -1.7}, "furthest_move_of_a_host_atom": "Zr, by 0.08 Å"}, "at_the_lowest_of_the_wall's_places": {"N in place of O": {"distances_to_the_nearest_counter_ions_Å": [2.09, 2.1, 2.16, 2.16], "Bader_charge": -1.7}, "furthest_move_of_a_host_atom": "O, by 0.09 Å"}}, "from_the_last_filled_level_to_the_first_empty_one_on_the_k-mesh_deep_in_A_deep_in_B_and_at_the_lowest_place_eV": {"about": "The charged sheet bends the bands across this cell, which can narrow these by 1 eV or more, and in a squat cell its images can widen them. So they're neither the crystal's gap nor a lone defect's level.", "r²SCAN+rVV10": [3.74, 3.75, 3.79], "HSE06": [4.68, 4.68, 4.73], "with_the_walls_and_no_defect": {"r²SCAN+rVV10": 4.5, "HSE06": 5.62}}, "structure_in_r²SCAN+rVV10": {"about": "The atoms within 3.9 Å of the defect at the lowest of the wall's places, in Å from it.", "atoms": ["N 0.000 0.000 0.000", "Hf -1.249 -1.400 -0.930", "Zr 1.244 -1.056 1.326", "Hf -1.245 1.177 1.316", "Zr 1.236 1.506 -0.935", "O -2.565 0.129 0.006", "O 0.540 0.699 2.419", "O 2.579 0.142 0.003", "O -0.010 2.654 0.437", "O -0.002 -2.672 0.391", "O 0.575 -1.946 -1.976", "O 0.608 0.710 -2.739", "O -1.995 -0.508 2.411", "O -1.936 -0.553 -2.674", "O -1.945 2.074 -1.977", "O -2.525 -2.489 0.422", "O 2.535 -2.487 0.378", "O 0.560 -1.924 3.083", "O -2.528 2.764 0.378", "O 2.538 2.762 0.422", "O 0.556 3.313 -1.946"]}, "run_times": ["r²SCAN+rVV10 relaxation of the unit cell in our DFT code, with starts or steps proposed by the learned potential PET-MAD, and its Berry phases (12 atoms): 55 s on 8 vCPUs (AMD EPYC).", "r²SCAN+rVV10 relaxations and elastic bands of a clean wall in our DFT code, with starts or steps proposed by the learned potential PET-MAD (108 atoms): 3,581 s on 8 vCPUs (AMD EPYC).", "r²SCAN+rVV10 single points in our DFT code, with a search for lower electronic states (108 atoms): 784 s on 8 vCPUs (AMD EPYC).", "r²SCAN+rVV10 relaxations and elastic bands of the clean wall in the defect's cell, in our DFT code, with starts or steps proposed by the learned potential PET-MAD (216 atoms): 1,965 s on 32 vCPUs (AMD EPYC).", "r²SCAN+rVV10 relaxations of the defect with the wall at one place, in our DFT code, with starts or steps proposed by the learned potential PET-MAD, 6 runs (216 atoms): 258 to 542 s each on 16 vCPUs (AMD EPYC, Intel Xeon).", "r²SCAN+rVV10 relaxations in our DFT code, where the defect's forms at the wall's places differed, from each other's: 6 s on 16 vCPUs (AMD EPYC).", "a search by the learned potential PET-MAD for forms of the defect with one anion moved far, and r²SCAN+rVV10 relaxations in our DFT code of any low ones, 6 runs: 94 to 232 s each on 16 vCPUs (AMD EPYC, Intel Xeon).", "r²SCAN+rVV10 elastic bands of one step of the wall, in our DFT code, with starts or steps proposed by the learned potential PET-MAD, 3 runs (216 atoms): 1,597 to 1,766 s each on 16 vCPUs (AMD EPYC).", "r²SCAN+rVV10 single points in our DFT code, with a search for lower electronic states, 2 runs (216 atoms): 1,004 to 1,812 s each on 16 vCPUs (AMD EPYC).", "r²SCAN relaxation of the unit cell in our DFT code, with starts or steps proposed by the learned potential PET-MAD, and its Berry phases (12 atoms): 61 s on 8 vCPUs (AMD EPYC).", "r²SCAN single points in our DFT code, with a search for lower electronic states, 2 runs (216 atoms): 987 to 2,077 s each on 16 vCPUs (AMD EPYC).", "PBEsol relaxation of the unit cell in our DFT code, with starts or steps proposed by the learned potential PET-MAD, and its Berry phases (12 atoms): 62 s on 8 vCPUs (AMD EPYC).", "PBEsol single points in our DFT code, with a search for lower electronic states, 2 runs (216 atoms): 329 to 518 s each on 16 vCPUs (AMD EPYC, Intel Xeon).", "LDA relaxation of the unit cell in our DFT code, with starts or steps proposed by the learned potential PET-MAD, and its Berry phases (12 atoms): 55 s on 8 vCPUs (AMD EPYC).", "LDA single points in our DFT code, with a search for lower electronic states, 2 runs (216 atoms): 239 to 436 s each on 16 vCPUs (AMD EPYC).", "HSE06 relaxation of the unit cell in our DFT code, with starts or steps proposed by the learned potential PET-MAD (12 atoms): 60 s on 8 vCPUs (AMD EPYC).", "HSE06 single points in our DFT code, with a search for lower electronic states, 2 runs (216 atoms): 147 to 251 s each on one H200."]}